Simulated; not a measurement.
{"formula": "Y3Ru2Ga", "space_group": "P4/mmm", "property": "electric field gradients and quadrupole couplings", "method": {"name": "r²SCAN", "program": "dft", "known_error": "In our tests on 74 crystals, 83 quadrupole couplings of various elements lay typically 10% from the measured ones, and within 25% four times in five, though small ones can be far off."}, "notes": ["The gradients are for atoms at rest. Vzz is the tensor's principal value of largest size. A coupling is the size of eQVzz/h, for the isotope's tabulated quadrupole moment Q (Stone, IAEA, INDC(NDS)-0833, 2021). A site's number counts its element's sites in the structure's order."], "caution": "Some of these results are doubtful; see the notes after them.", "values": {"sites": {"Y1": {"Vzz_1e21_V_per_m2": 0.93, "asymmetry": 0.0}, "Y2": {"Vzz_1e21_V_per_m2": 0.65, "asymmetry": 0.0}, "Ru": {"Vzz_1e21_V_per_m2": 1.63, "asymmetry": 0.0, "isotope": "101Ru", "quadrupole_coupling_size_MHz": 18.1, "highest_NQR_line_MHz": 5.43}, "Ga": {"Vzz_1e21_V_per_m2": -0.79, "asymmetry": 0.0, "Vzz_axis": "along c", "isotope": "69Ga", "quadrupole_coupling_size_MHz": 3.27, "highest_NQR_line_MHz": 1.63}}}, "structure": {"cell": {"a": 3.461, "c": 10.36}, "sites": [["Y", "1a", 0, 0, 0], ["Y", "2g", 0, 0, 0.3187], ["Ru", "2h", 0.5, 0.5, 0.1652], ["Ga", "1d", 0.5, 0.5, 0.5]], "relaxed_in": "r²SCAN", "starting_structure": "a calculated one from the Alexandria database"}, "ground_state": {"method": "r²SCAN", "program": "dft", "energy_above_hull_meV_per_atom": 36, "magnetic_order": "none"}, "notes_on_the_results": {"notes": ["By Löwdin's projections, Ga's p orbital along the axis of Vzz holds 0.83 electrons, and the two across it 0.76 each on average. These counts move charge from anions to cations, so they compare only between sites with like neighbours, and to about 0.03 electron. In our tests an imbalance of under 0.2 electron followed the gradient poorly.", "At Y1, Y2 and Ru, a coarser mesh of k-points may change the gradient by up to a quarter, or by 0.04 × 10²¹ V/m² where it is small."]}, "run_times": {"this_property": ["r²SCAN single point with electric field gradients (6 atoms, 3,240 k-points): 11 s on 16 vCPUs (AMD EPYC).", "r²SCAN single point with electric field gradients (6 atoms, 1,452 k-points): 20 s on 4 vCPUs (AMD EPYC).", "r²SCAN single point (6 atoms, 726 k-points): 14 s on 4 vCPUs (AMD EPYC).", "Together these used 5.2 vCPU-minutes."]}}